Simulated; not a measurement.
{"formula": "CsMo(AsO4)2", "space_group": "P-1", "property": "refractive index and optical absorption", "method": {"name": "r²SCAN+U by independent particles, moved to HSE06's gap, without excitons, local fields, phonons or spin–orbit coupling", "program": "dft", "known_error": "We have no test on magnets, and in our tests on 54 other crystals with direct gaps over 1.2 eV, it missed the refractive index measured below the gap by 3% on average."}, "notes": ["In a magnet one shift for all transitions is crude, and those within an ion's own shell, which colour many such crystals, are missing.", "The onsets share the error of HSE06's gap. In our one test on a magnet of a 4d or 5d metal HSE06's gap was about 2 eV wider than the measured one, and in 44 magnetic insulators of 3d metals it missed by 0.7 eV on average.", "Coordinates of k are in the reciprocal axes of the conventional cell.", "The remaining notes are on the crystal's structure and ground state.", "The gap in r²SCAN+U may be too narrow, but a U on Mo or W can also open a gap in a crystal that is really a metal.", "r²SCAN+U can choose the wrong magnetic order, or give one to a crystal that really has none.", "A U can give moments to a compound with one d electron that really has none, as it does the metal SrVO₃, and VO₂, whose ions really pair.", "With a U, an order of the d orbitals can distort a crystal far more than it really does."], "caution": "Some of these results are doubtful; see the notes after them.", "structure": {"cell": {"a": 5.044, "b": 5.055, "c": 9.377, "alpha": 90.13, "beta": 91.06, "gamma": 119.31}, "sites": [["Cs", "1a", 0, 0, 0], ["Mo", "1b", 0, 0, 0.5], ["As", "2i", 0.3497, 0.6644, 0.6915], ["O", "2i", 0.0755, 0.7281, 0.6112], ["O", "2i", 0.3089, 0.0443, 0.3602], ["O", "2i", 0.3128, 0.3411, 0.6164], ["O", "2i", 0.3216, 0.6544, 0.8645]], "relaxed_in": "r²SCAN+U (U = 2.7 eV on Mo)", "starting_structure": "a calculated one from the Alexandria database"}, "values": {"refractive_index_at_long_wavelengths": 1.91, "electronic_permittivity": 3.65, "refractive_index_at_589_nm": 1.91, "refractive_index_at_589_nm_by_polarisation": {"perpendicular to the bc plane": 1.72, "at 41° from c": 1.96, "at 41° from b": 2.04}, "birefringence_at_long_wavelengths": 0.072, "birefringence_at_589_nm": 0.322, "abbe_number": null, "onset_of_direct_absorption_at_1_per_μm_eV": 1.86, "onset_above_band_gap_eV": 0.06, "onset_of_direct_absorption_at_10_per_μm_eV": 3.48, "direct_absorption_at_589_nm_per_μm": 3.1, "efficiency_of_an_ideal_solar_cell_0.5_μm_thick_by_direct_absorption_percent": 17.2}, "ground_state": {"method": "r²SCAN+U", "program": "dft", "energy_above_hull_meV_per_atom": 39, "magnetic_order": "ferromagnetic", "kind_of_order_is_decided_in_this_method": false}, "notes_on_the_results": {"notes": ["Every transition is moved up by 0.42 eV, which makes the least direct gap 1.86 eV, as in HSE06. The band gap in HSE06 is 1.80 eV, and without phonons nothing is absorbed between the two.", "The transition across r²SCAN+U's least direct gap, at a point near k = (−0.36, 0.53, 0.18), is weak: its Kane energy 2|p|²/m is 0.13 eV, as a mean over polarisations. No transition at that point up to 3.0 eV higher has a mean Kane energy of 1 eV.", "Some polarisation reaches 1 per μm at 1.86 eV, but from 2.46 to 2.96 eV none does, and only at 3.08 eV do they all. The first polarisation lies nearly perpendicular to the bc plane and the last nearly perpendicular to the ac plane, 69° apart. In between, the strongest absorption falls back to 0.00 per μm, at 2.70 eV.", "Up to 9 eV, the mean ε₂, smoothed by 0.1 eV, has peaks of 0.72 at 2.0 eV, 2.6 at 4.2 eV, 2.9 at 4.8 eV and 3.5 at 7.5 eV.", "Light of 589 nm lies above the direct gap, so the index there is the real part of a complex one, which we haven't tested and which can change fast with the wavelength. The mean index doesn't rise from 656 nm to 486, where it is 2.16 and 1.96, so it has no Abbe number.", "Sunlight (AM1.5G) offers 19.5 mA/cm² above the band gap of 1.80 eV, of which a film 500 nm thick on a mirror, with no reflection at its front, absorbs 12.5 by direct transitions. With only the radiative loss of a perfect absorber with that gap, a film's efficiency would be 17.2%.", "A weaker band lies below the main absorption, and the onset at 1 per μm may be either's.", "HSE06 can hold up moments and open a false gap in a compound of a 4d or 5d metal that is really a metal, as many ruthenates and molybdates are.", "The remaining notes are on the crystal's structure and ground state.", "The crystal's relaxation began in space group P-3 with 12 atoms in the primitive cell, and didn't keep that symmetry.", "The magnetic order is undecided, since the lowest states are too close to rank with confidence."]}, "run_times": {"this_property": ["HSE06 single point with band energies, 2 runs (12 atoms, 32 k-points, bands at 6 k-points, spin-polarised): 51 to 61 s each on 16 vCPUs (Intel Xeon).", "PBEsol+U single point, 2 runs (12 atoms, 18 k-points, spin-polarised): 13 to 14 s each on 4 vCPUs (Intel Xeon).", "PBEsol+U search for the lowest filling of the orbitals (12 atoms, 18 k-points, spin-polarised, light settings): 1.7 min on 4 vCPUs (Intel Xeon).", "r²SCAN+U single point with independent-particle optics (12 atoms, 224 k-points, 99 bands, k·p interpolation between the k-points, spin-polarised): 58 s on 16 vCPUs (Intel Xeon).", "r²SCAN+U single point with independent-particle optics (12 atoms, 224 k-points, 1 k-point for the optics, 22 empty bands, spin-polarised): 50 s on 16 vCPUs (Intel Xeon).", "Together these used 67 vCPU-minutes."]}}